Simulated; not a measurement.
{"formula": "InGaF6", "space_group": "R-3", "property": "pair of antisites", "of": {"defect": "Ga and In on each other's sites", "charge": 0}, "method": {"name": "r²SCAN supercell, relaxed in a fixed cell", "program": "dft", "known_error": "It wasn't checked against measurement; in our tests larger cells changed it by up to 0.52 eV, and may change it by more where the two atoms aren't neighbours or leave their sites."}, "notes": ["Two nearby atoms of unlike elements, from among Ga and In, were exchanged in a supercell of 64 atoms that repeats every 10.2 Å, and all atoms were relaxed in the fixed cell.", "Only the neutral defect was calculated, though in a crystal with a gap a charged one may cost less.", "The remaining notes are on the crystal's structure and ground state.", "The gap of a halide in r²SCAN is typically 25 to 35% too narrow, by our tests."], "values": {"energy_to_exchange_two_nearby_atoms_eV": 0.4}, "structure": {"cell": {"a": 5.102, "c": 13.812}, "sites": [["In", "3a", 0, 0, 0], ["Ga", "3b", 0, 0, 0.5], ["F", "18f", 0.0191, 0.3793, 0.246]], "relaxed_in": "r²SCAN", "starting_structure": "a calculated one from the Alexandria database"}, "ground_state": {"method": "r²SCAN", "program": "dft", "energy_above_hull_meV_per_atom": 0, "magnetic_order": "none"}, "notes_on_the_results": {"notes": ["The pair is Ga–In (3.74 Å), whose exchange takes 0.40 eV.", "The mean distance to the atoms that were nearest to each site goes from 1.89 to 2.06 Å with In on Ga's site (6 F) and from 2.08 to 1.91 Å with Ga on In's site (6 F).", "The crystal's gap in r²SCAN is 5.53 eV, and the swap leaves no level deep in it, and no free electrons or holes.", "A learned potential (PET-OMat) gave DFT its first guess, and found no other low minimum by pushing the atoms around this pair, leaving aside any in which it goes back."]}, "run_times": {"this_property": ["The learned potential PET-OMat, relaxations of a supercell with an antisite pair (64 atoms, 1 defect position): 49 s on 16 vCPUs (AMD EPYC).", "r²SCAN relaxation in a fixed cell, 2 runs (64 atoms, 2×2×2 k-mesh): 20 s (4 steps) and 23 s (5 steps) on 16 vCPUs (Intel Xeon).", "r²SCAN single point, 3 runs (64 atoms): from 24 s (2×2×2 k-mesh, spin-polarised) to 42 s (25 k-points) on 16 vCPUs (Intel Xeon), summing to 1.8 min.", "r²SCAN single point, 2 runs (8 atoms): 9 s (4×4×4 k-mesh) and 13 s (200 k-points) on 4 vCPUs (Intel Xeon).", "Together these used 54 vCPU-minutes.", "Its runs, timed or not, include those on the perfect crystal."]}}